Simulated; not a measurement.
{"series": "Core levels of the products of the adsorption of compounds of Ga on bare Mo(110)", "what_changes": "the ligands", "about": "These values are gathered from the members' own records, and the series may have further members that aren't given here. A pair of members is compared in the methods that have both. The methods disagree on it if two put it in opposite orders, each by more than any stated margin, and it's otherwise too close to tell if one is within that margin. Signs are counted likewise. A percentage is null where the mean size is within the margin. Agreement between methods doesn't show that they're right.", "quantities": [{"quantity": "Ga 2p3/2 binding energy from the Fermi level, in eV", "methods_and_checks": ["Plane-wave PAW DFT in VASP 6.6.1, as the difference of total energies with and without a core hole, corrected on a surface for the hole's periodic images. Each functional takes the same structure, which r²SCAN+rVV10 in our DFT code relaxed, mostly from a learned potential's proposal. Each element's binding energies are tied to one measured line, so the functionals' agreement on their size shows little, and it's their changes between members that test them. The runs have a frozen core, and on our test molecules r²SCAN's 2p shifts of Al, Si, P and S were on average 6 to 7% larger than all-electron PySCF's, by up to 0.6 eV, and some metals' were off by as large a share or more. A small shift whose initial- and final-state parts nearly cancel can be off by a larger one. A member with unlike atoms of an element gives the sort that its note names. Unless the quantity names an element, that atom can be of another element from one member to the next, as the one that binds comes first. Outside metals each face has its own zero, its vacuum level, so a change of binding energy between faces includes that of their potentials, and spectra wouldn't show it as it stands. Members can differ in their site and coverage, and their own records have the known errors."], "members": [{"member": "GaCl3", "note": "2p3/2 of Ga, bonded to 4 Mo of the surface; its sort is unchecked against measurements", "r²SCAN": 1115.55, "RPBE": 1115.64, "PBEsol": 1115.67}, {"member": "GaMe3", "note": "2p3/2 of Ga in CH3Ga, bonded to C, and to 4 Mo of the surface; its sort is unchecked against measurements", "r²SCAN": 1115.79, "RPBE": 1115.84, "PBEsol": 1115.85}, {"member": "GaEt3", "note": "2p3/2 of Ga in C4H10Ga, bonded to 2 C, and to 4 Mo of the surface; its sort is unchecked against measurements", "r²SCAN": 1115.99, "RPBE": 1116.02, "PBEsol": 1116.0}], "agreement": {"margin": 0.1, "all methods": {"on_each_member's_sign": {"agree": 3, "disagree": 0}, "on_each_pair's_order": {"agree": 3, "disagree": 0}}, "RPBE against r²SCAN": {"on_each_member's_sign": {"agree": 3, "disagree": 0}, "on_each_pair's_order": {"agree": 3, "disagree": 0}, "mean_difference": 0.0567, "mean_absolute_difference_as_percent_of_the_mean_size": 0.0, "mean_absolute_difference_in_changes_between_members_as_percent_of_their_mean_size": 13.6}, "PBEsol against r²SCAN": {"on_each_member's_sign": {"agree": 3, "disagree": 0}, "on_each_pair's_order": {"agree": 3, "disagree": 0}, "mean_difference": 0.0633, "mean_absolute_difference_as_percent_of_the_mean_size": 0.0, "mean_absolute_difference_in_changes_between_members_as_percent_of_their_mean_size": 25.0}}}, {"quantity": "shift from the substrate's own line, of a surface atom that the species has changed, in eV", "methods_and_checks": ["Plane-wave PAW DFT in VASP 6.6.1, as the difference of total energies with and without a core hole, corrected on a surface for the hole's periodic images. Each functional takes the same structure, which r²SCAN+rVV10 in our DFT code relaxed, mostly from a learned potential's proposal. Each element's binding energies are tied to one measured line, so the functionals' agreement on their size shows little, and it's their changes between members that test them. The runs have a frozen core, and on our test molecules r²SCAN's 2p shifts of Al, Si, P and S were on average 6 to 7% larger than all-electron PySCF's, by up to 0.6 eV, and some metals' were off by as large a share or more. A small shift whose initial- and final-state parts nearly cancel can be off by a larger one. A member with unlike atoms of an element gives the sort that its note names. Unless the quantity names an element, that atom can be of another element from one member to the next, as the one that binds comes first. Outside metals each face has its own zero, its vacuum level, so a change of binding energy between faces includes that of their potentials, and spectra wouldn't show it as it stands. Members can differ in their site and coverage, and their own records have the known errors."], "members": [{"member": "GaCl3", "note": "3d5/2 of surface Mo bonded to 10 Mo, and to Cl of the species; its sort is unchecked against measurements", "r²SCAN": -0.15, "RPBE": -0.16, "PBEsol": -0.16}, {"member": "GaMe3", "note": "3d5/2 of surface Mo bonded to 10 Mo, and to C of the species; its sort is unchecked against measurements", "r²SCAN": -0.15, "RPBE": -0.17, "PBEsol": -0.16}, {"member": "GaEt3", "note": "3d5/2 of surface Mo bonded to H and 10 Mo, and to 2 C of the species; its sort is unchecked against measurements", "r²SCAN": -0.03, "RPBE": -0.05, "PBEsol": -0.04}], "agreement": {"margin": 0.1, "all methods": {"on_each_member's_sign": {"agree": 2, "disagree": 0, "too_close_to_tell": 1}, "on_each_pair's_order": {"agree": 2, "disagree": 0, "too_close_to_tell": 1}}, "RPBE against r²SCAN": {"on_each_member's_sign": {"agree": 2, "disagree": 0, "too_close_to_tell": 1}, "on_each_pair's_order": {"agree": 2, "disagree": 0, "too_close_to_tell": 1}, "mean_difference": -0.0167, "mean_absolute_difference_as_percent_of_the_mean_size": 15.2, "mean_absolute_difference_in_changes_between_members_as_percent_of_their_mean_size": null}, "PBEsol against r²SCAN": {"on_each_member's_sign": {"agree": 2, "disagree": 0, "too_close_to_tell": 1}, "on_each_pair's_order": {"agree": 2, "disagree": 0, "too_close_to_tell": 1}, "mean_difference": -0.01, "mean_absolute_difference_as_percent_of_the_mean_size": 9.1, "mean_absolute_difference_in_changes_between_members_as_percent_of_their_mean_size": null}}}, {"quantity": "shift of the named atom's line from the free molecule's, in eV", "methods_and_checks": ["Plane-wave PAW DFT in VASP 6.6.1, as the difference of total energies with and without a core hole, corrected on a surface for the hole's periodic images. Each functional takes the same structure, which r²SCAN+rVV10 in our DFT code relaxed, mostly from a learned potential's proposal. Each element's binding energies are tied to one measured line, so the functionals' agreement on their size shows little, and it's their changes between members that test them. The runs have a frozen core, and on our test molecules r²SCAN's 2p shifts of Al, Si, P and S were on average 6 to 7% larger than all-electron PySCF's, by up to 0.6 eV, and some metals' were off by as large a share or more. A small shift whose initial- and final-state parts nearly cancel can be off by a larger one. A member with unlike atoms of an element gives the sort that its note names. Unless the quantity names an element, that atom can be of another element from one member to the next, as the one that binds comes first. Outside metals each face has its own zero, its vacuum level, so a change of binding energy between faces includes that of their potentials, and spectra wouldn't show it as it stands. Members can differ in their site and coverage, and their own records have the known errors."], "members": [{"member": "GaMe3", "note": "2p3/2 of Ga in CH3Ga, bonded to C, and to 4 Mo of the surface; counted from free GaMe3's Ga bonded to 3 C; its sort is unchecked against measurements", "r²SCAN": -2.73, "RPBE": -2.72, "PBEsol": -2.48}, {"member": "GaEt3", "note": "2p3/2 of Ga in C4H10Ga, bonded to 2 C, and to 4 Mo of the surface; counted from free GaEt3's Ga bonded to 3 C; its sort is unchecked against measurements", "r²SCAN": -2.14, "RPBE": -2.15, "PBEsol": -1.92}], "agreement": {"margin": 0.1, "all methods": {"on_each_member's_sign": {"agree": 2, "disagree": 0}, "on_each_pair's_order": {"agree": 1, "disagree": 0}}, "RPBE against r²SCAN": {"on_each_member's_sign": {"agree": 2, "disagree": 0}, "on_each_pair's_order": {"agree": 1, "disagree": 0}, "mean_difference": 0.0, "mean_absolute_difference_as_percent_of_the_mean_size": 0.4, "mean_absolute_difference_in_changes_between_members_as_percent_of_their_mean_size": 3.4}, "PBEsol against r²SCAN": {"on_each_member's_sign": {"agree": 2, "disagree": 0}, "on_each_pair's_order": {"agree": 1, "disagree": 0}, "mean_difference": 0.235, "mean_absolute_difference_as_percent_of_the_mean_size": 9.7, "mean_absolute_difference_in_changes_between_members_as_percent_of_their_mean_size": 5.1}}}, {"quantity": "C 1s binding energy from the Fermi level, in eV", "methods_and_checks": ["Plane-wave PAW DFT in VASP 6.6.1, as the difference of total energies with and without a core hole, corrected on a surface for the hole's periodic images. Each functional takes the same structure, which r²SCAN+rVV10 in our DFT code relaxed, mostly from a learned potential's proposal. Each element's binding energies are tied to one measured line, so the functionals' agreement on their size shows little, and it's their changes between members that test them. The runs have a frozen core, and on our test molecules r²SCAN's 2p shifts of Al, Si, P and S were on average 6 to 7% larger than all-electron PySCF's, by up to 0.6 eV, and some metals' were off by as large a share or more. A small shift whose initial- and final-state parts nearly cancel can be off by a larger one. A member with unlike atoms of an element gives the sort that its note names. Unless the quantity names an element, that atom can be of another element from one member to the next, as the one that binds comes first. Outside metals each face has its own zero, its vacuum level, so a change of binding energy between faces includes that of their potentials, and spectra wouldn't show it as it stands. Members can differ in their site and coverage, and their own records have the known errors."], "members": [{"member": "GaMe3", "note": "1s of C in CH3, bonded to 3 H, and to 3 Mo of the surface; its sort is unchecked against measurements", "r²SCAN": 284.12, "RPBE": 284.18, "PBEsol": 284.24}, {"member": "GaEt3", "note": "1s of C in C2H5, bonded to 2 H and C, and to 3 Mo of the surface; its sort is unchecked against measurements", "r²SCAN": 284.6, "RPBE": 284.64, "PBEsol": 284.72}], "agreement": {"margin": 0.1, "all methods": {"on_each_member's_sign": {"agree": 2, "disagree": 0}, "on_each_pair's_order": {"agree": 1, "disagree": 0}}, "RPBE against r²SCAN": {"on_each_member's_sign": {"agree": 2, "disagree": 0}, "on_each_pair's_order": {"agree": 1, "disagree": 0}, "mean_difference": 0.05, "mean_absolute_difference_as_percent_of_the_mean_size": 0.0, "mean_absolute_difference_in_changes_between_members_as_percent_of_their_mean_size": 4.2}, "PBEsol against r²SCAN": {"on_each_member's_sign": {"agree": 2, "disagree": 0}, "on_each_pair's_order": {"agree": 1, "disagree": 0}, "mean_difference": 0.12, "mean_absolute_difference_as_percent_of_the_mean_size": 0.0, "mean_absolute_difference_in_changes_between_members_as_percent_of_their_mean_size": 0.0}}}]}